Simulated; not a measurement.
{"formula": "La3BiO4Se3", "space_group": "Amm2", "property": "infrared spectrum", "method": {"name": "r²SCAN, from the harmonic vibrations at Γ and the Born charges", "program": "dft", "known_error": "In our tests of r²SCAN on 200 measured infrared and Raman lines of 41 crystals, half of the frequencies were within 1.6% and nine in ten within 7%, soft ones worst, but no intensity was compared with a measurement."}, "notes": ["By symmetry, the optical modes are 3A2, seen in Raman spectra alone; and 10A1 + 10B1 + 7B2, seen in both Raman and infrared spectra.", "Only a few kinds of bond are examined in naming a mode's motion, so it may also stretch others.", "The lines are at their harmonic, transverse frequencies. Stability away from Γ wasn't calculated. Intensities are areas, averaged over directions and for a mole of the formula as it's written. A relative one has the largest as 100, and is null where symmetry forbids the line. Brackets give the direction of the field that is absorbed. Only the main shares of the kinetic energy are given.", "r²SCAN can greatly overstate the polar distortion of a salt of Pb or Bi, and the frequencies and the static permittivity may then be well off.", "The values leave out spin–orbit coupling.", "The remaining notes are on the crystal's structure and ground state.", "Without spin–orbit coupling, the gap in r²SCAN of a compound of Pb, Bi or Po can be far wider than the real one, as it is in PbTe and Bi₂Te₃.", "With spin–orbit coupling a gap in r²SCAN is usually too narrow, so it needn't be nearer the real one than the gap without."], "caution": "Some of these results are doubtful; see the notes after them.", "values": {"infrared_active_lines": 27, "strongest_line_cm-1": 256, "its_intensity_km_per_mol": 2697, "total_intensity_km_per_mol": 9465, "highest_polar_longitudinal_frequency_cm-1": 499, "lines": [{"frequency_cm-1": 30, "symmetry": "B1 (∥ a)", "relative_intensity": 5, "raman_active": true, "kinetic_energy": "Se 70%, La 20%"}, {"frequency_cm-1": 39, "symmetry": "B2 (∥ b)", "relative_intensity": 13, "raman_active": true, "kinetic_energy": "Bi 75%"}, {"frequency_cm-1": 73, "symmetry": "B1 (∥ a)", "relative_intensity": 0, "raman_active": true, "kinetic_energy": "La 46%, Se 27%, Bi 22%"}, {"frequency_cm-1": 78, "symmetry": "B2 (∥ b)", "relative_intensity": 2, "raman_active": true, "kinetic_energy": "Se 82%, La 16%"}, {"frequency_cm-1": 85, "symmetry": "A1 (∥ c)", "relative_intensity": 0, "raman_active": true, "kinetic_energy": "Bi 43%, La 35%, Se 17%"}, {"frequency_cm-1": 89, "symmetry": "A2", "relative_intensity": null, "raman_active": true, "kinetic_energy": "La 60%, Se 39%"}, {"frequency_cm-1": 103, "symmetry": "B2 (∥ b)", "relative_intensity": 7, "raman_active": true, "kinetic_energy": "Se 65%, La 34%"}, {"frequency_cm-1": 104, "symmetry": "B1 (∥ a)", "relative_intensity": 0, "raman_active": true, "kinetic_energy": "La 80%"}, {"frequency_cm-1": 108, "symmetry": "A1 (∥ c)", "relative_intensity": 11, "raman_active": true, "kinetic_energy": "Se 81%"}, {"frequency_cm-1": 117, "symmetry": "B1 (∥ a)", "relative_intensity": 9, "raman_active": true, "kinetic_energy": "Se 77%"}, {"frequency_cm-1": 122, "symmetry": "B2 (∥ b)", "relative_intensity": 1, "raman_active": true, "kinetic_energy": "La 87%"}, {"frequency_cm-1": 125, "symmetry": "A1 (∥ c)", "relative_intensity": 8, "raman_active": true, "kinetic_energy": "Se 71%, La 28%"}, {"frequency_cm-1": 127, "symmetry": "A2", "relative_intensity": null, "raman_active": true, "kinetic_energy": "Se 61%, La 39%"}, {"frequency_cm-1": 138, "symmetry": "B1 (∥ a)", "relative_intensity": 5, "raman_active": true, "kinetic_energy": "Se 74%"}, {"frequency_cm-1": 162, "symmetry": "B1 (∥ a)", "relative_intensity": 0, "raman_active": true, "kinetic_energy": "La 71%, Bi 16%"}, {"frequency_cm-1": 170, "symmetry": "A1 (∥ c)", "relative_intensity": 0, "raman_active": true, "kinetic_energy": "La 78%, Bi 16%"}, {"frequency_cm-1": 186, "symmetry": "A1 (∥ c)", "relative_intensity": 0, "raman_active": true, "kinetic_energy": "La 87%"}, {"frequency_cm-1": 204, "symmetry": "A1 (∥ c)", "relative_intensity": 0, "raman_active": true, "kinetic_energy": "Se 92%"}, {"frequency_cm-1": 238, "symmetry": "B2 (∥ b)", "relative_intensity": 72, "raman_active": true, "kinetic_energy": "O 91%", "motion": "stretches Bi–O"}, {"frequency_cm-1": 256, "symmetry": "B1 (∥ a)", "relative_intensity": 100, "raman_active": true, "kinetic_energy": "O 88%", "motion": "stretches La–O"}, {"frequency_cm-1": 302, "symmetry": "A1 (∥ c)", "relative_intensity": 0, "raman_active": true, "kinetic_energy": "O 99%", "motion": "stretches La–O"}, {"frequency_cm-1": 302, "symmetry": "B1 (∥ a)", "relative_intensity": 3, "raman_active": true, "kinetic_energy": "O 96%", "motion": "stretches La–O"}, {"frequency_cm-1": 317, "symmetry": "A1 (∥ c)", "relative_intensity": 2, "raman_active": true, "kinetic_energy": "O 96%"}, {"frequency_cm-1": 344, "symmetry": "B2 (∥ b)", "relative_intensity": 33, "raman_active": true, "kinetic_energy": "O 96%", "motion": "stretches La–O"}, {"frequency_cm-1": 356, "symmetry": "A2", "relative_intensity": null, "raman_active": true, "kinetic_energy": "O 98%", "motion": "stretches La–O"}, {"frequency_cm-1": 396, "symmetry": "B1 (∥ a)", "relative_intensity": 0, "raman_active": true, "kinetic_energy": "O 100%", "motion": "stretches La–O"}, {"frequency_cm-1": 402, "symmetry": "A1 (∥ c)", "relative_intensity": 75, "raman_active": true, "kinetic_energy": "O 93%", "motion": "stretches La–O"}, {"frequency_cm-1": 405, "symmetry": "B2 (∥ b)", "relative_intensity": 1, "raman_active": true, "kinetic_energy": "O 99%", "motion": "stretches La–O"}, {"frequency_cm-1": 437, "symmetry": "A1 (∥ c)", "relative_intensity": 0, "raman_active": true, "kinetic_energy": "O 96%", "motion": "stretches La–O and Bi–O"}, {"frequency_cm-1": 441, "symmetry": "B1 (∥ a)", "relative_intensity": 2, "raman_active": true, "kinetic_energy": "O 97%", "motion": "stretches La–O"}]}, "structure": {"cell": {"a": 8.495, "b": 4.069, "c": 13.265}, "sites": [["La", "2a", 0, 0, 0], ["La", "4c", 0.2378, 0, 0.3121], ["Bi", "2b", 0.5, 0, 0.9776], ["O", "2a", 0, 0, 0.4127], ["O", "2b", 0.5, 0, 0.3862], ["O", "4c", 0.2494, 0, 0.9084], ["Se", "2a", 0, 0, 0.6892], ["Se", "4c", 0.3534, 0, 0.6407]], "relaxed_in": "r²SCAN", "starting_structure": "a calculated one, made by putting other elements into a structure from the Materials Project or the Crystallography Open Database and relaxing it with the learned potential PET-OMat"}, "ground_state": {"method": "r²SCAN", "program": "dft", "energy_above_hull_meV_per_atom": 25, "magnetic_order": "none"}, "notes_on_the_results": {"notes": ["The Born charges, as means over directions and each element's atoms, are 4.43 for La, 4.84 for Bi, −3.09 for O and −1.92 for Se. A line's dipole needn't follow from the mean Born charges, since their principal values run from 4.17 to 6.04 for Bi, from −3.84 to −2.43 for O and from −5.61 to 0.52 for Se.", "In this method a strain lowers the structure's energy, so it is mechanically unstable, and these values are for it undistorted."]}, "run_times": {"this_property": ["r²SCAN DFPT Γ-point phonons, permittivity and Born charges with their ground state (11 atoms, 80 k-points, 300-point k-mesh for the density and further k-points of its own for the field's response): 2.2 min on 16 vCPUs (AMD EPYC).", "r²SCAN DFPT Γ-point phonons with their ground state (11 atoms, 288 k-points): 94 s on 16 vCPUs (AMD EPYC).", "Together these used 61 vCPU-minutes."]}}